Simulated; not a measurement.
{"formula": "Rb2CuTaS4", "space_group": "Fddd", "property": "Seebeck coefficient against doping and temperature", "of": {"carriers": "holes"}, "method": {"name": "Boltzmann equation at a constant relaxation time, on HSE06's bands with spin–orbit coupling, as our own script fitted them to its levels and r²SCAN's", "program": "The DFT code and BoltzTraP2 26.3.1", "known_error": "In our only tests with gaps over 1 eV in r²SCAN, on three oxides and TiCoSb, whose gaps reach 2.2 eV, it fell short of all 14 measured coefficients, typically by a third. Our checks add no k-points between the lines that a note describes, so a value can occasionally be off by several times what they show, above all where many bands cross near an edge, as in a supercell."}, "notes": ["Each mass is that of one parabolic band with as many holes and the same conductivity or Seebeck coefficient.", "While one sign of carrier conducts, the coefficient depends on how the relaxation time changes with energy, and not on its length. The second set of values has scattering in proportion to the density of states, which in doped crystals missed measurements by more, nearly always falling short, and sometimes had the wrong sign.", "Doping only moves the Fermi level in the static crystal's bands, which is crude at 10²¹ per cm³. Phonon drag and polarons are left out, and whether the crystal can be so doped or so heated isn't calculated.", "The remaining notes are on the crystal's structure and ground state.", "r²SCAN+rVV10 puts Cu's and Ag's filled d levels too high, so such a compound's gap is typically 0.6 to 1.1 eV too narrow, and can close."], "caution": "Some of these results are doubtful; see the notes after them.", "values": {"net_doping_per_cm3": [1e+18, 1e+19, 1e+20, 1e+21], "seebeck_coefficient_microvolt_per_K": {"300 K": [713, 515, 317, 126], "600 K": [778, 580, 381, 186], "900 K": [810, 611, 413, 214]}, "seebeck_coefficient_with_scattering_by_density_of_states_microvolt_per_K": {"300 K": [700, 502, 306, 117], "600 K": [766, 568, 370, 175], "900 K": [804, 606, 407, 211]}, "seebeck_coefficient_by_axis_microvolt_per_K": {"a": {"300 K": [721, 523, 325, 132], "600 K": [783, 584, 386, 189], "900 K": [813, 615, 416, 217]}, "b": {"300 K": [666, 467, 268, 70], "600 K": [726, 528, 330, 137], "900 K": [761, 562, 364, 167]}, "c": {"300 K": [null, null, null, null], "600 K": [null, null, null, null], "900 K": [null, null, null, null]}}, "conductivity_over_relaxation_time_1e18_per_ohm_m_s": {"300 K": [0.012, 0.12, 1.2, 11], "600 K": [0.01, 0.1, 1.0, 9.9], "900 K": [0.0095, 0.095, 0.94, 9.1]}, "conductivity_over_relaxation_time_by_axis_1e18_per_ohm_m_s": {"a": {"300 K": [0.03, 0.3, 3.0, 29], "600 K": [0.028, 0.28, 2.8, 27], "900 K": [0.026, 0.26, 2.6, 25]}, "b": {"300 K": [0.0047, 0.047, 0.45, 2.9], "600 K": [0.0028, 0.028, 0.27, 2.2], "900 K": [0.002, 0.02, 0.2, 1.7]}, "c": {"300 K": [null, null, null, null], "600 K": [null, null, null, null], "900 K": [null, null, null, null]}}, "fermi_level_below_the_valence_band_top_eV": {"300 K": [-0.16, -0.1, -0.04, 0.04], "600 K": [-0.36, -0.24, -0.12, 0.02], "900 K": [-0.58, -0.4, -0.22, -0.03]}, "conductivity_mass_in_electron_masses": {"300 K": [2.4, 2.4, 2.4, 2.6], "600 K": [2.7, 2.7, 2.7, 2.8], "900 K": [3.0, 3.0, 3.0, 3.1]}, "seebeck_mass_in_electron_masses": {"300 K": [5.5, 5.5, 5.4, 4.8], "600 K": [4.5, 4.5, 4.5, 4.2], "900 K": [3.9, 3.9, 3.8, 3.6]}, "highest_power_factor_over_relaxation_time_1e10_W_per_m_K2_s": {"300 K": 19, "600 K": 34, "900 K": 42}, "doping_at_that_power_factor_per_cm3": {"300 K": 6e+20, "600 K": 1e+21, "900 K": 1e+21}, "seebeck_coefficient_at_that_power_factor_microvolt_per_K": {"300 K": 172, "600 K": 186, "900 K": 214}, "gap_of_these_bands_eV": 3.39}, "structure": {"origin_choice": 2, "cell": {"a": 5.555, "b": 13.391, "c": 23.633}, "sites": [["Rb", "16g", 0.125, 0.125, 0.4467], ["Cu", "8a", 0.125, 0.125, 0.125], ["Ta", "8b", 0.125, 0.125, 0.625], ["S", "32h", 0.1182, 0.2771, 0.9296]], "relaxed_in": "r²SCAN+rVV10", "starting_structure": "a measured one from the Crystallography Open Database"}, "ground_state": {"method": "r²SCAN+rVV10", "program": "dft", "energy_above_hull_meV_per_atom": 0, "magnetic_order": "none"}, "notes_on_the_results": {"notes": ["The bands are r²SCAN's, corrected by a fit to HSE06's own levels at 36 k-points. Near the edges the fit misses a point that is left out of it by about 4 meV, on average.", "The bands have a gap of 3.39 eV, against a gap of 2.58 eV in r²SCAN with spin–orbit coupling.", "Within 0.3 eV of their top, the valence bands have maxima at a point near k = (0.51, 0.01, 0.74) (2 valleys), at a point near k = (0.53, 0, 1) (2 valleys, 0.01 eV lower), at a point near k = (0.53, 0.31, 0) (2 valleys, 0.10 eV lower) and at the zone-boundary point k = (0.5, 0.5, 0.5) (2 valleys, 0.13 eV lower). Here k is in the reciprocal axes of the conventional cell. Valleys with a barrier of under 15 meV between them count as one. Where two bands cross, the interpolation can make the crossing look like a valley.", "The sums count the calculated bands' states within 1.2 eV of the band edges, with BoltzTraP2's limit on the Fermi function's argument (fd._FD_XMAX) set to 60. For the second set, our script finds the mean squared velocity at each energy in bins of 0.005 meV, on up to eight randomly shifted k-meshes.", "BoltzTraP2 interpolated the bands from 509 k-points that symmetry leaves distinct, and misses further points near the edges by about 1 meV. The crystal's lattice planes lie up to 11.8 Å apart, so each k-point near a band edge was put on a line of 16 across the zone, at right angles to those planes. As a check, the sums were repeated with lines of half as many, and with a Fourier series that is smoother from one line to the next, each time with other random shifts. That changes the given tables of Seebeck coefficients and conductivities by 2% or less, with a coefficient's size taken as at least 86 μV/K and at most 500. The values along an axis are null wherever it conducts under 2% as well as the best, since the fit's errors of a few meV can exceed the bands' own dispersion along it.", "The values without an axis are for grains of all orientations side by side. It can conduct under 5% as well along c as it does at best, so the coefficient there is of little use.", "The highest power factor is sought among the dopings of 10¹⁷ to 10²¹ per cm³ that give the coefficient the carriers' own sign, and leave the Fermi level within 0.5 eV of the gap. At 600 and 900 K it is still rising at one of those limits."]}, "run_times": {"this_property": ["r²SCAN single point, 2 runs (16 atoms): 15 s (20 k-points) and 26 s (120 k-points) on 4 vCPUs (AMD EPYC).", "r²SCAN single point with band energies (16 atoms, 20 k-points, bands at 64 k-points): 13 s on 16 vCPUs (AMD EPYC).", "r²SCAN single point with band energies (16 atoms, 20 k-points, bands at 27 k-points): 26 s on 4 vCPUs (AMD EPYC).", "r²SCAN+SOC single point with band energies, 6 runs (16 atoms, 20 k-points): from 18 s (bands at 4 k-points) to 71 s (bands at 53 k-points) on 16 vCPUs (Intel Xeon), summing to 4.3 min.", "Gaussian-process model of a hybrid's correction to the bands, 3 runs: 1 s each on 4 vCPUs (AMD EPYC), summing to 3 s.", "HSE06+SOC single point with band energies, 3 runs (16 atoms, 12 k-points, light settings): from 2.1 min (bands at 9 k-points) to 3.6 min (bands at 12 k-points) on 32 vCPUs (Intel Xeon), summing to 8.5 min.", "r²SCAN+SOC single point with band energies, 5 runs (16 atoms, 20 k-points, bands at 79 k-points): 52 s to 1.8 min each on 16 vCPUs (Intel Xeon), summing to 6.3 min.", "BoltzTraP2, band interpolation and Boltzmann transport, 3 runs (16 atoms, 18 bands): from 22 s (282 irreducible k-points) to 31 s (509 irreducible k-points) on 4 vCPUs (AMD EPYC), summing to 78 s.", "BoltzTraP2, band interpolation and search for valleys (16 atoms, 18 bands, 120 irreducible k-points): 4 s on 4 vCPUs (AMD EPYC).", "Together these used 7.6 vCPU-hours."]}}